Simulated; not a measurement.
{"formula": "Ca3Ag4In", "space_group": "P4/mmm", "property": "orbital make-up of the electronic states", "method": {"name": "r²SCAN, with Löwdin's projections of the states", "program": "our DFT code", "known_error": "In our tests on 61 crystals, our DFT code and VASP agreed within 0.05 eV on a centre and 1 point on a share nine times in ten, but another choice of orbitals often changes a share by 10 to 60% of itself, and typically moves a centre by 0.1 eV, or by 0.3 for an early metal's d and 0.7 for a metal's p."}, "notes": ["Our DFT code projects the states on free atoms' orbitals, made orthogonal by Löwdin's method, and our own script averages over energy, so counts and shares are approximate.", "A shell's centre is the mean energy of the middle 80% of its filled states, over all its element's atoms, and its marks are the means around their 10% and 90% points. Its count includes its share of the bonds, so a formally empty shell has one too.", "Energies are from the Fermi level, and states are counted down to −12 eV, or −17 for In 5s and In 5p. A shell may have gaps between its marks, so its centre is a mean and needn't be a level. Weight in a distant band can pull a mark far out, and the centre too.", "Densities of states are of both spins, and are converged to about 5%, except beside narrow peaks and in dips. Those at the Fermi level are averaged over about 0.1 eV, so beside a steep edge they take in its tail.", "The rest of the states lies in shells that aren't named, such as most elements' outer s, or in no orbital, as between the atoms. Most metals' empty p shells aren't projected on, so their neighbours' counts and shares take in part of that weight.", "The empty d shell of Ca is projected on for the shares, and not for the counts.", "The d shell of Ca is wide enough to take in part of the neighbours' states, so its weight at the Fermi level can be too high.", "These states are calculated without spin–orbit coupling, which would split In 5p."], "structure": {"cell": {"a": 5.052, "c": 7.324}, "sites": [["Ca", "1a", 0, 0, 0], ["Ca", "1b", 0, 0, 0.5], ["Ca", "1c", 0.5, 0.5, 0], ["Ag", "4i", 0, 0.5, 0.264], ["In", "1d", 0.5, 0.5, 0.5]], "relaxed_in": "r²SCAN", "starting_structure": "a calculated one from the Alexandria database"}, "values": {"filled_shells": {"Ag 4d": {"electrons_per_atom": 9.9, "centre_eV": -5.06, "lower_mark_eV": -5.4, "upper_mark_eV": -4.6}, "In 5s": {"electrons_per_atom": 1.6, "centre_eV": -5.34, "lower_mark_eV": -7.2, "upper_mark_eV": -1.3}, "In 5p": {"electrons_per_atom": 3.0, "centre_eV": -2.3, "lower_mark_eV": -5.3, "upper_mark_eV": -0.3}}, "states_at_the_fermi_level_per_eV_per_atom": 0.5, "mean_states_per_eV_per_atom_in_ranges_from_the_fermi_level": {"−1.5 to 0 eV": 0.37, "−0.3 to 0 eV": 0.45, "0 to 0.3 eV": 0.5, "0 to 1.5 eV": 0.5}, "shares_at_the_fermi_level_percent": {"Ca 3d": 38, "In 5p": 21, "Ag 4d": 4, "In 5s": 1, "the rest": 36}, "states_at_the_fermi_level_per_eV_per_atom_of_its_element": {"Ca 3d": 0.5, "Ag 4d": 0.036, "In 5s": 0.054, "In 5p": 0.85}}, "ground_state": {"method": "r²SCAN", "program": "our DFT code", "energy_above_hull_meV_per_atom": 99, "magnetic_order": "none"}, "notes_on_the_results": {"notes": ["Within 1.5 eV of the Fermi level the density of states, per eV and atom and averaged over about 0.1 eV, is highest (0.62) at +1.05 eV. Within 1.5 eV of the Fermi level it is lowest (0.29) at −1.15 eV."]}, "run_times": {"this_property": ["Our DFT code, r²SCAN single point with density of states, 2 runs (8 atoms, 245 k-points, 1,521-point k-mesh for the density of states): 18 s each on 16 vCPUs (Intel Xeon).", "Of these, the runs added for the analysis of the shells (methods run: r²SCAN) used 4.8 vCPU-minutes.", "Of these, the runs added for the analysis of the Fermi level (methods run: r²SCAN) used 4.8 vCPU-minutes.", "A calculation may also rest on runs that weren't added for it."]}}